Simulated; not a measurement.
{"formula": "ZnSe", "space_group": "F-43m", "property": "the band gap in LAK, TASK, mTASK or HLE17, semilocal stand-ins for a hybrid", "method": {"name": "a meta-GGA made for gaps, starting from the crystal as relaxed in r²SCAN", "program": "VASP 6.6.1", "settings": {"functional": "TASK"}, "run_in": "TASK", "in_general": "Each meta-GGA is self-consistent on the ground state's structure and magnetic order, without spin–orbit coupling. In our tests against measured gaps, mean errors for s–p semiconductors and wide-gap insulators were: TASK +0.1 and −0.5 eV, mTASK +0.4 and +0.5, LAK −0.2 and −2.4, HLE17 −0.3 and −1.7, and r²SCAN −0.6 and −2.5. All were low for oxides with empty d shells, and TASK averaged −0.7 in oxides and fluorides. VASP gives the levels, and our own scripts find the band edges. Any check in GPAW calls Libxc through a wrapper of our own for LAK and HLE17, and makes some of its PAW files afresh."}, "values": {"band_gap_in_TASK_in_eV": 2.8, "excess_of_the_least_direct_gap_over_the_band_gap_in_TASK_in_eV": 0}, "structure": {"cell": {"a": 5.666}, "sites": [["Zn", "4a", 0, 0, 0], ["Se", "4c", 0.25, 0.25, 0.25]], "relaxed_in": "r²SCAN", "starting_structure": "a measured one from the Crystallography Open Database"}, "notes_on_the_results": {"notes": ["Band gap in TASK, by VASP, on the structure that r²SCAN gave: 2.80 eV, direct, at Γ.", "Band gap in r²SCAN itself, by our DFT code in the ground state: 1.86 eV, direct, at Γ."]}, "run_times": {"this_calculation": ["VASP, TASK ground state and band-edge search (2 atoms, 6×6×6 k-mesh): 19 s on 16 vCPUs (AMD EPYC)."]}}